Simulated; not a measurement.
{"material": "amorphous Si₇₆B₂₄ oxynitride with 62% N", "nominal_atomic_percent": {"B": 9.86, "N": 36.54, "O": 22.39, "Si": 31.21}, "how_its_cells_were_made": "The learned potential PET-MAD-S 1.6 cooled 6 melts of about 100 atoms (starting temperature 3800 to 4400 K) at 110 to 120 K/ps, with its pressure corrected to DFT's, to 45% of their starting temperature, and then to 300 K in a few ps. VASP, in r²SCAN+rVV10 without spin, then relaxed each glass's atoms and volume at 0 K. Springs kept the hot anions from pairing. So fast a quench leaves more disorder than a real glass has, and the composition may really crystallise or unmix.", "caution": "Some of these results are doubtful; see the notes after them.", "cells": 6, "density": {"method": "The volume that VASP's r²SCAN+rVV10 gave after the learned potential's quench.", "known_error": "It was 4% from the measured density (root mean square) in 45 oxide glasses and dense films.", "g_per_cm3": 2.63}, "thermal_conductivity": {"method": "Calculated by the harmonic theory of Allen and Feldman, in r²SCAN+rVV10 without spin, by our plane-wave PAW DFT code. That relaxed each cell's atoms again at its volume, to 0.003 eV/Å, and found its force constants by perturbation theory, at 500 eV and Γ. They were interpolated to 4×4×4 wavevectors, with the long-ranged forces of the Born charges. A mode's diffusivity sums its couplings to the others by the heat flux, and we gave that sum's delta function a Gaussian's standard deviation of 1.8 to 2 meV, which is four spacings of the lower half of the modes. The modes have Bose–Einstein statistics, and the structure is frozen at every temperature. Anharmonicity, the long free paths of sound waves, any electrons' heat and a film's interfaces are left out.", "known_error": "It usually reads low, and it failed its check on films. For about 55 bulk oxide glasses at room temperature, it gave a median 0.8 of the measured value, and 0.65 to 1.1 for eight in ten. About a quarter of those were measured as diffusivities, which we multiplied by our own heat capacities. For 19 oxide and nitride films the median was 0.8 too, but that range was 0.5 to 1.6, and it predicted the changes between one laboratory's films no better than assuming none. In–Zn and In–Ga–Zn oxides read 0.45 to 0.75, and no oxide of Hf or Zr could be checked. Other temperatures are nearly unchecked, and the cold values can be much lower still, as Si₃N₄'s was at 100 K.", "numerical_tests": "In tests on three to fourteen oxide cells each, other k-points, a higher cutoff or HSE06 moved the value at 300 K by under 2%. Twice the atoms moved Al₂O₃'s by 2%, and SiO₂'s by −1 ± 8%. VASP's force constants, with our own sum, agreed within 3% in two cells.", "cautions": ["Some of these results are doubtful; see the notes after them."], "at_300_k_w_per_m_k": 1.08, "its_standard_error_over_the_cells": 0.02, "by_cell_at_300_k_w_per_m_k": {"1": 1.09, "2": 1.15, "3": 1.0, "4": 1.02, "5": 1.14, "6": 1.1}, "thermal_diffusivity_at_300_k_mm2_per_s": 0.566, "by_temperature_w_per_m_k": {"100 K": 0.421, "150 K": 0.656, "200 K": 0.838, "250 K": 0.976, "300 K": 1.08, "400 K": 1.23, "500 K": 1.32, "600 K": 1.38}, "notes_on_the_results": {"cautions": ["In cell 4, some interpolated modes away from Γ are imaginary, and are left out.", "In cells 2, 4, 5 and 6, halving or doubling the Gaussian changes the value at 100 K by 11 to 13%."]}}, "minimum_thermal_conductivity": {"method": "Cahill and Pohl's formula, for comparison, with the speeds of sound from Voigt's averages of VASP's r²SCAN+rVV10 elastic constants. For those a learned potential proposed how the ions follow a strain.", "known_error": "For about 75 oxides and nitrides, the value at 300 K was a median 1.0 times the measured one, and 0.7 to 1.6 for eight in ten. Such cells' Young's moduli average about a fifth under the measured ones, so the speeds are probably a tenth low.", "longitudinal_and_transverse_speeds_km_per_s": [8.3, 4.86], "at_300_k_w_per_m_k": 1.4, "at_high_temperature_w_per_m_k": 1.9}, "thermodynamics": {"method": "Our harmonic sums over the same r²SCAN+rVV10 modes of our DFT code, at constant volume.", "known_error": "They weren't checked against measurements. They leave out anharmonicity, expansion, the glass transition and the configurational entropy.", "heat_capacity_j_per_g_k": {"100 K": 0.195, "150 K": 0.349, "200 K": 0.491, "250 K": 0.617, "300 K": 0.726, "400 K": 0.894, "500 K": 1.01, "600 K": 1.09}, "vibrational_entropy_at_300_k_j_per_k_and_mole_of_atoms": 10.6, "zero_point_energy_mev_per_atom": 116.0}, "vibrations": {"method": "Our sums over the same harmonic r²SCAN+rVV10 modes and Allen–Feldman diffusivities of our DFT code, with the cells pooled. A participation ratio is 1 where all atoms share a mode's energy equally.", "known_error": "They weren't checked against measurements. In four cells of various glasses, VASP's wavenumbers agreed within about 5 cm⁻¹ (root mean square). So small a cell describes the lowest band poorly, and overstates a localised mode's participation ratio.", "columns": ["per cent of the modes", "their mean diffusivity in mm²/s", "per cent of the conductivity at 300 K", "their mean participation ratio at Γ", "per cent of the infrared intensity at Γ, by the Born charges of every cell"], "by_wavenumber_per_cm": {"0 to 100": [1.8, 1.582, 9.1, 0.24, 0.0], "100 to 200": [8.3, 0.845, 22.0, 0.45, 0.3], "200 to 300": [11.1, 0.67, 21.5, 0.46, 0.9], "300 to 400": [12.1, 0.591, 18.6, 0.48, 2.5], "400 to 500": [11.2, 0.466, 11.8, 0.45, 5.4], "500 to 600": [7.4, 0.403, 5.7, 0.42, 3.7], "600 to 700": [8.3, 0.36, 4.6, 0.34, 5.0], "700 to 800": [8.0, 0.269, 2.7, 0.32, 8.7], "800 to 900": [7.4, 0.205, 1.4, 0.24, 16.2], "900 to 1000": [7.6, 0.2, 1.1, 0.2, 19.0], "1000 to 1100": [6.6, 0.244, 0.9, 0.2, 14.1], "1100 to 1200": [4.6, 0.205, 0.4, 0.14, 8.2], "1200 to 1300": [2.6, 0.157, 0.1, 0.09, 5.3], "1300 to 1400": [1.8, 0.151, 0.1, 0.07, 5.6], "1400 to 1500": [0.8, 0.082, 0.0, 0.03, 2.0], "1500 to 1600": [0.3, 0.082, 0.0, 0.03, 0.9], "1600 to 1700": [0.1, 0.053, 0.0, 0.02, 0.6], "1800 to 1900": [0.1, 0.007, 0.0, 0.02, 0.2], "1900 to 2000": [0.2, 0.025, 0.0, 0.02, 1.0], "2000 to 2100": [0.1, 0.024, 0.0, 0.02, 0.4]}}, "dielectric_response": {"method": "Perturbation theory in r²SCAN+rVV10 by our DFT code, on a shifted 2×2×2 mesh, with the ions' part from the harmonic modes at Γ. One soft mode can dominate that part in a cell, so these are medians over every cell.", "known_error": "These weren't themselves checked against measurements. In 356 oxide cells both constants were a median 2% above those of a method in VASP, whose static constant erred by about 25% against measured oxides. That one was 1.6 to 1.8 times too high for five of nine films with much La or Zr, and only 0.4 to 0.6 of the four highest measured constants, those of Nb₂O₅, SrTa₂O₆, LaLuO₃ and a bismuth borate.", "electronic_dielectric_constant": 3.21, "static_dielectric_constant": 6.12, "mean_born_charges_e": {"B": 2.04, "N": -2.18, "O": -1.86, "Si": 3.26}}, "notes_on_the_results": {"caution": ["In these cells, as last relaxed in r²SCAN+rVV10 by our DFT code, boron has only two neighbours within 2 Å at 6 of 59 sites. The learned potential's fast quench often leaves such atoms, which a real glass needn't have. In r²SCAN+rVV10, cells with them typically have a harmonic mode at 1,800 to 2,100 cm⁻¹, which cells without them lack."]}, "run_times": ["r²SCAN+rVV10 relaxation, perturbation theory with a field and Allen–Feldman sums in our DFT code, 6 runs (95 to 102 atoms): 297 to 437 s each on 16 vCPUs (AMD EPYC)."]}